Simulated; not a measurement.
{"formula": "C10H10N2O7S2Zn2", "space_group": "C2/c", "property": "spin–orbit splittings at the band edges", "method": {"name": "r²SCAN with spin–orbit coupling", "program": "dft", "known_error": "In our tests on 11 semiconductors with no atom heavier than tellurium, r²SCAN's split-off energies were typically 5% under the measured ones (in Carrier and Wei, arXiv:cond-mat/0403409), while its gaps are usually too narrow, and its spin splittings have had only one test against measurement (Sakano et al., arXiv:1205.3005)."}, "notes": ["The bands, and so the gap, were made self-consistent with spin–orbit coupling, with no atom moved.", "The crystal has an inversion, which with time reversal keeps every level twofold, so no band's spins are split.", "Coordinates of k are in the reciprocal axes of the conventional cell.", "The remaining notes are on the crystal's structure and ground state.", "The gap in r²SCAN+rVV10 is typically 20 to 30% too narrow, by our tests."], "values": {"r²SCAN_gap_without_the_coupling_eV": 2.35, "r²SCAN_gap_with_the_coupling_eV": 2.35, "valence_top_at": "Γ", "conduction_bottom_at": "near k = (0.51, 0.49, 0.29)", "valence_spin_splitting_meV": 0, "valence_spin_splitting_coefficient_α_eV_Å": 0, "conduction_spin_splitting_meV": 0, "conduction_spin_splitting_coefficient_α_eV_Å": 0}, "structure": {"cell": {"a": 16.328, "b": 4.687, "c": 19.205, "beta": 102.11}, "sites": [["N", "8f", 0.1362, 0.1253, 0.3825], ["H", "8f", 0.0308, 0.2708, 0.6076], ["H", "8f", 0.0421, 0.3413, 0.2373], ["H", "8f", 0.0676, 0.1788, 0.8159], ["H", "8f", 0.1065, 0.3414, 0.5412], ["H", "8f", 0.1955, 0.4237, 0.4547], ["Zn", "8f", 0.2135, 0.195, 0.3157], ["C", "8f", 0.0189, 0.1183, 0.9103], ["C", "8f", 0.0283, 0.0259, 0.4753], ["C", "8f", 0.0738, 0.065, 0.866], ["C", "8f", 0.0938, 0.2233, 0.4917], ["C", "8f", 0.1453, 0.268, 0.4441], ["O", "4e", 0, 0.4657, 0.25], ["O", "8f", 0.1388, 0.1438, 0.2235], ["O", "8f", 0.1765, 0.474, 0.6488], ["O", "8f", 0.2402, 0.3962, 0.8311], ["S", "8f", 0.1676, 0.201, 0.1534]], "relaxed_in": "r²SCAN+rVV10", "starting_structure": "a measured one from the Crystallography Open Database"}, "ground_state": {"method": "r²SCAN+rVV10", "program": "dft", "energy_above_hull_meV_per_atom": 241, "magnetic_order": "none"}, "notes_on_the_results": {"notes": ["Without the coupling, neither edge is a threefold level that lies clear of the other bands, so no split-off energy is given."]}, "run_times": {"this_property": ["r²SCAN single point, 2 runs (66 atoms): 8 s (15 k-points) and 23 s (60 k-points) on 16 vCPUs (AMD EPYC).", "r²SCAN single point with band energies, 3 runs (66 atoms, 15 k-points): from 13 s (bands at 15 k-points) to 21 s (bands at 37 k-points) on 16 vCPUs (AMD EPYC), summing to 53 s.", "r²SCAN+SOC single point with band energies (66 atoms, 15 k-points, with a search for the band edges over many further k-points): 35 s on 16 vCPUs (AMD EPYC).", "Together these used 32 vCPU-minutes."]}}